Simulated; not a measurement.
{"series": "Hf(CH3)(Cp)* → Hf(Cp)* + CH3* (Cp is cyclopentadienyl, C5H5), on the clean faces of conductors", "what_changes": "the face", "about": "These values are gathered from the members' own records, and the series may have further members that aren't given here. A pair of members is compared in the methods that have both. The methods disagree on it if two put it in opposite orders, each by more than any stated margin, and it's otherwise too close to tell if one is within that margin. Signs are counted likewise. A percentage is null where the mean size is within the margin. Agreement between methods doesn't show that they're right.", "quantities": [{"quantity": "the reaction's energy, in eV", "methods_and_checks": ["Plane-wave PAW DFT. rev-vdW-DF2 made the structures and vibrations, from starts that learned potentials proposed, and r²SCAN+rVV10, optB88-vdW and RPBE are single points on those structures. optB88-vdW is close kin to rev-vdW-DF2, so their agreement shows little, and RPBE has no dispersion, so it binds large fragments too weakly. A star marks what is adsorbed. Each fragment is alone in its cell on a clean face, where a film that grows is crowded and rough. Energies are electronic, with no zero-point energy unless they say so. Against 9 binding energies of H, O and small molecules on Ru, Rh and Ir, derived from measurements, the mean absolute error was 0.33 eV (29% of the mean size) in rev-vdW-DF2, 0.49 (43%) in r²SCAN+rVV10, 0.33 (29%) in optB88-vdW and 0.29 (25%) in RPBE. In rev-vdW-DF2, all of them were too strong. RPBE's error is mostly that of NH₃ and two alkanes, which it binds too weakly or not at all. In rev-vdW-DF2, 7 differences between them of over 0.2 eV (0.61 on average) were 25% off, and 100% had the right sign. So rev-vdW-DF2 missed our pass mark (0.2 eV and 25%, with differences under 50% off and 85% right in sign). Trends between faces are barely tested. No measured case had a halogen, a precursor or a large ligand, or was on Mo or a compound. In all 26 whole reactions that were checked against tabulated enthalpies (of metal halides, carbonyls and RuO₄), all four methods put the way from the gaseous precursor to the film too far uphill, by a mean 1.6 to 1.9 eV a molecule (47% to 57% of the mean size). Their spread doesn't show this error, and how it's shared among the steps is unknown."], "members": [{"member": "HfN(100)", "rev-vdW-DF2": 0.84, "r²SCAN+rVV10": 0.7, "optB88-vdW": 0.73, "RPBE": 0.21}, {"member": "HfSi(210)", "rev-vdW-DF2": 0.99, "r²SCAN+rVV10": 1.12, "optB88-vdW": 1.06, "RPBE": 1.07}], "agreement": {"margin": 0.05, "all methods but RPBE": {"on_each_member's_sign": {"agree": 2, "disagree": 0}, "on_each_pair's_order": {"agree": 1, "disagree": 0}}, "all methods": {"on_each_member's_sign": {"agree": 2, "disagree": 0}, "on_each_pair's_order": {"agree": 1, "disagree": 0}}, "r²SCAN+rVV10 against rev-vdW-DF2": {"on_each_member's_sign": {"agree": 2, "disagree": 0}, "on_each_pair's_order": {"agree": 1, "disagree": 0}, "mean_difference": -0.005, "mean_absolute_difference_as_percent_of_the_mean_size": 14.8, "mean_absolute_difference_in_changes_between_members_as_percent_of_their_mean_size": 180.0}, "optB88-vdW against rev-vdW-DF2": {"on_each_member's_sign": {"agree": 2, "disagree": 0}, "on_each_pair's_order": {"agree": 1, "disagree": 0}, "mean_difference": -0.02, "mean_absolute_difference_as_percent_of_the_mean_size": 9.8, "mean_absolute_difference_in_changes_between_members_as_percent_of_their_mean_size": 120.0}, "RPBE against rev-vdW-DF2": {"on_each_member's_sign": {"agree": 2, "disagree": 0}, "on_each_pair's_order": {"agree": 1, "disagree": 0}, "mean_difference": -0.275, "mean_absolute_difference_as_percent_of_the_mean_size": 38.8, "mean_absolute_difference_in_changes_between_members_as_percent_of_their_mean_size": 473.3}}}, {"quantity": "the barrier, as the rise from the reactants to the highest of them, the top and the products, in eV", "methods_and_checks": ["Plane-wave PAW DFT. rev-vdW-DF2 made the structures and vibrations, from starts that learned potentials proposed, and r²SCAN+rVV10, optB88-vdW and RPBE are single points on those structures. optB88-vdW is close kin to rev-vdW-DF2, so their agreement shows little, and RPBE has no dispersion, so it binds large fragments too weakly. A star marks what is adsorbed. Each fragment is alone in its cell on a clean face, where a film that grows is crowded and rough. Energies are electronic, with no zero-point energy unless they say so. Against 15 barriers of small molecules on Ru, Rh, Ir and NiAl, derived from measurements (three are those of functionals that match molecular beams, one of them RPBE), the mean absolute error was 0.41 eV (46% of the mean size) in rev-vdW-DF2, 0.50 (55%) in r²SCAN+rVV10, 0.35 (39%) in optB88-vdW and 0.16 (18%) in RPBE. On average rev-vdW-DF2 put the 7 from the gas 0.56 eV (77%) too low, the 5 splittings on the surface 0.29 eV (31%) too low and the 3 recombinations 0.28 eV (22%) too high. In rev-vdW-DF2, 29 differences between them of over 0.2 eV (0.87 on average) were 58% off, and 86% had the right sign. So rev-vdW-DF2 missed our pass mark (0.2 eV and 25%, with differences under 50% off and 85% right in sign). RPBE met it. Trends between faces are barely tested. No measured case had a halogen, a precursor or a large ligand, or was on Mo or a silicide. In all 26 whole reactions that were checked against tabulated enthalpies (of metal halides, carbonyls and RuO₄), all four methods put the way from the gaseous precursor to the film too far uphill, by a mean 1.6 to 1.9 eV a molecule (47% to 57% of the mean size). Their spread doesn't show this error, and how it's shared among the steps is unknown."], "members": [{"member": "HfN(100)", "rev-vdW-DF2": 1.29, "r²SCAN+rVV10": 1.21, "optB88-vdW": 1.21, "RPBE": 0.94}, {"member": "HfSi(210)", "rev-vdW-DF2": 1.41, "r²SCAN+rVV10": 1.6, "optB88-vdW": 1.39, "RPBE": 1.39}], "agreement": {"margin": 0.05, "all methods but RPBE": {"on_each_member's_sign": {"agree": 2, "disagree": 0}, "on_each_pair's_order": {"agree": 1, "disagree": 0}}, "all methods": {"on_each_member's_sign": {"agree": 2, "disagree": 0}, "on_each_pair's_order": {"agree": 1, "disagree": 0}}, "r²SCAN+rVV10 against rev-vdW-DF2": {"on_each_member's_sign": {"agree": 2, "disagree": 0}, "on_each_pair's_order": {"agree": 1, "disagree": 0}, "mean_difference": 0.055, "mean_absolute_difference_as_percent_of_the_mean_size": 10.0, "mean_absolute_difference_in_changes_between_members_as_percent_of_their_mean_size": 225.0}, "optB88-vdW against rev-vdW-DF2": {"on_each_member's_sign": {"agree": 2, "disagree": 0}, "on_each_pair's_order": {"agree": 1, "disagree": 0}, "mean_difference": -0.05, "mean_absolute_difference_as_percent_of_the_mean_size": 3.7, "mean_absolute_difference_in_changes_between_members_as_percent_of_their_mean_size": 50.0}, "RPBE against rev-vdW-DF2": {"on_each_member's_sign": {"agree": 2, "disagree": 0}, "on_each_pair's_order": {"agree": 1, "disagree": 0}, "mean_difference": -0.185, "mean_absolute_difference_as_percent_of_the_mean_size": 13.7, "mean_absolute_difference_in_changes_between_members_as_percent_of_their_mean_size": 275.0}}}]}